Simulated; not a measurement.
{"material": "amorphous P₁₀Te₆₄Se₂₆", "nominal_atomic_percent": {"P": 10.0, "Se": 26.0, "Te": 64.0}, "how_its_cells_were_made": "A learned potential (a NEP) cooled 6 melts of about 100 atoms (starting temperature 1200 K) at 0.7 K/ps, under 0.3 GPa, and another, PET-MAD, annealed them. VASP, in r²SCAN+rVV10 without spin, then relaxed each glass's atoms and volume at 0 K. The melts were cooled under a load, which was chosen to bring six trial glasses near their measured densities. So fast a quench leaves more disorder than a real glass has, and the composition may really crystallise or unmix.", "cell": "Number 3 of 6. One cell's values scatter about the glass's.", "atoms_in_the_cell": {"P": 10, "Se": 26, "Te": 64}, "structure": {"method": "A learned potential's quench, last relaxed in r²SCAN+rVV10 by our DFT code.", "cubic_cell_side_angstrom": 14.984, "positions_angstrom": {"P": [[9.16, 13.25, 13.93], [4.51, 6.62, 0.43], [11.12, 10.51, 9.15], [13.19, 1.75, 8.86], [8.96, 14.95, 12.47], [7.13, 7.6, 2.1], [7.57, 11.18, 7.65], [1.02, 0.5, 10.58], [4.64, 13.93, 13.34], [5.59, 12.23, 14.37]], "Se": [[14.78, 2.26, 7.32], [8.6, 7.61, 3.91], [14.72, 6.13, 14.46], [14.05, 14.74, 9.6], [4.27, 3.14, 10.06], [7.45, 14.53, 10.94], [7.17, 10.55, 5.5], [3.04, 6.89, 2.27], [12.87, 9.57, 10.23], [8.37, 1.85, 13.49], [11.72, 12.41, 8.13], [10.54, 9.0, 7.66], [4.56, 14.46, 5.4], [3.35, 0.94, 7.77], [4.86, 4.42, 0.07], [10.42, 14.32, 0.45], [7.32, 13.51, 0.27], [11.01, 14.91, 11.59], [3.06, 7.14, 13.74], [13.72, 3.36, 10.38], [3.6, 0.08, 0.03], [11.06, 14.83, 3.54], [0.77, 12.16, 0.3], [5.51, 11.59, 8.6], [8.13, 13.31, 6.96], [6.33, 11.44, 12.39]], "Te": [[9.39, 8.59, 11.93], [12.72, 0.53, 5.31], [4.77, 9.24, 12.94], [1.85, 2.12, 4.7], [0.65, 13.31, 6.35], [9.78, 13.91, 9.31], [10.98, 3.95, 10.68], [6.72, 8.04, 5.74], [12.66, 11.05, 13.68], [5.97, 13.59, 3.47], [6.8, 7.5, 9.04], [11.07, 4.87, 13.31], [3.39, 4.36, 6.2], [14.18, 11.6, 11.25], [14.04, 6.94, 12.18], [11.08, 6.25, 2.11], [9.26, 11.21, 10.78], [13.72, 1.39, 0.82], [7.3, 9.95, 1.26], [14.8, 9.49, 7.16], [6.4, 7.18, 11.88], [1.2, 8.23, 10.93], [9.96, 9.02, 14.59], [12.43, 6.82, 4.56], [2.9, 12.36, 12.29], [0.06, 14.85, 3.84], [5.07, 10.27, 3.01], [9.93, 2.86, 7.3], [10.76, 2.24, 14.51], [7.49, 2.9, 8.58], [2.56, 6.28, 9.5], [5.26, 4.78, 4.03], [14.25, 8.3, 1.02], [11.08, 6.53, 9.05], [13.61, 6.15, 8.01], [2.93, 14.12, 9.6], [8.47, 6.46, 0.24], [2.85, 9.4, 1.62], [13.14, 13.1, 0.44], [13.48, 4.2, 6.05], [14.21, 10.91, 2.99], [14.25, 3.86, 2.08], [7.14, 4.16, 1.48], [5.92, 14.83, 7.67], [4.68, 9.16, 8.42], [1.63, 3.46, 13.28], [9.29, 5.07, 5.66], [2.82, 12.06, 5.21], [3.63, 1.8, 12.15], [1.96, 3.31, 2.23], [1.93, 6.73, 6.37], [8.07, 4.63, 10.7], [9.93, 3.93, 3.19], [10.34, 12.29, 3.67], [0.78, 14.11, 12.72], [14.96, 6.76, 3.28], [6.39, 2.48, 5.07], [1.3, 11.48, 8.6], [7.02, 1.14, 2.74], [4.09, 5.27, 11.74], [1.17, 9.65, 4.68], [14.16, 2.2, 13.05], [2.58, 13.35, 1.68], [12.28, 11.08, 5.05]]}}, "density": {"method": "The volume that VASP's r²SCAN+rVV10 gave after the learned potential's quench.", "known_error": "It was about 4% under the measured density in 32 chalcogenide glasses and films.", "g_per_cm3": 5.2}, "thermal_conductivity": {"method": "Calculated by the harmonic theory of Allen and Feldman, in r²SCAN+rVV10 without spin, by our plane-wave PAW DFT code. That relaxed the cell's atoms again at its volume, to 0.003 eV/Å, and found its force constants by perturbation theory, at 300 eV and Γ. They were interpolated to 4×4×4 wavevectors. The long-ranged forces of the Born charges are left out in this cell, where the filled and empty levels at that k-point, which may be a defect's, lie within 0.5 eV, and the levels there are smeared by 0.05 eV. A mode's diffusivity sums its couplings to the others by the heat flux, and we gave that sum's delta function a Gaussian's standard deviation of 0.29 meV, which is four spacings of the lower half of the modes. The modes have Bose–Einstein statistics, and the structure is frozen at every temperature. Anharmonicity, the long free paths of sound waves, any electrons' heat and a film's interfaces are left out.", "known_error": "It usually reads low, and it failed its check on changes. For about 35 chalcogenide glasses and films at room temperature, it gave a median of about 0.75 of the measured value, and 0.6 to 1.15 for eight in ten. Most bulk selenides read about 0.7, as did Ge₂Sb₂Te₅, the best-measured film, while one laboratory's films and two Te-rich glasses mostly read high. It followed the changes among bulk Ge–Ga–Se glasses, but among like tellurides it did worse than assuming none. Other temperatures are unchecked, and many such glasses soften or crystallise below 600 K.", "cautions": ["Some of these results are doubtful; see the notes after them."], "at_300_k_w_per_m_k": 0.136, "along_x_y_and_z_at_300_k_w_per_m_k": [0.125, 0.146, 0.137], "by_temperature_w_per_m_k": {"100 K": 0.129, "150 K": 0.133, "200 K": 0.135, "250 K": 0.136, "300 K": 0.136, "400 K": 0.137, "500 K": 0.137, "600 K": 0.137}, "notes_on_the_results": {"cautions": ["In this cell, some interpolated modes away from Γ are imaginary, and are left out."]}}, "run_times": ["r²SCAN+rVV10 relaxation, perturbation theory and Allen–Feldman sums in our DFT code (100 atoms): 3,263 s on 16 vCPUs (AMD EPYC)."]}